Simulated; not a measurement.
{"formula": "Tl6UO12", "space_group": "R-3", "property": "band gap", "method": {"name": "HSE06, without phonons or spin–orbit coupling, but for the values that name the coupling", "program": "dft", "known_error": "In our three tests on gaps that end in an empty f level, HSE06 without spin–orbit coupling lay 0 to 1.1 eV above the measured optical gap."}, "notes": ["The change that spin–orbit coupling makes to the gap is from HSE06 made self-consistent with it.", "Coordinates of k are in the reciprocal axes of the conventional cell."], "values": {"band_gap_eV": 1.42, "gap_type": "indirect", "valence_top_at": "zone-boundary point k = (0.5, 0, 0.5)", "conduction_bottom_at": "Γ", "least_direct_gap_eV": 1.58, "least_direct_gap_at": "Γ", "band_gap_with_spin_orbit_eV": 1.3, "least_direct_gap_with_spin_orbit_eV": 1.53}, "structure": {"cell": {"a": 9.966, "c": 9.427}, "sites": [["Tl", "18f", 0.0344, 0.2512, 0.6448], ["U", "3a", 0, 0, 0], ["O", "18f", 0.0193, 0.1838, 0.8792], ["O", "18f", 0.0177, 0.2189, 0.3951]], "relaxed_in": "r²SCAN", "starting_structure": "a calculated one from the Alexandria database"}, "ground_state": {"method": "r²SCAN", "program": "dft", "energy_above_hull_meV_per_atom": 5, "band_gap_eV": 0.62, "band_gap_with_spin_orbit_eV": 0.47, "magnetic_order": "none"}, "notes_on_the_results": {"notes": ["The coupling changes the ground state's gap by at most a third, and on average narrows its direct gaps by under a third of the least one, so the bands are taken not to be inverted by it."]}, "run_times": {"this_property": ["HSE06 single point (19 atoms, 4×4×4 k-mesh): 84 s on 16 vCPUs (Intel Xeon).", "HSE06 single point with band energies, 2 runs (19 atoms): 57 s (3×3×3 k-mesh, bands at 3 k-points) and 66 s (54 k-points, bands at 2 k-points) on 16 vCPUs (Intel Xeon).", "HSE06+SOC single point with band energies (19 atoms, 54 k-points, bands at 1 k-point): 7.2 min on 32 vCPUs (Intel Xeon).", "Together these used 4.8 vCPU-hours."]}}